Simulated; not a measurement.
{"formula": "C9H5CrNO4", "space_group": "P2_1/c", "property": "point defect", "of": {"defect": "S on O's site", "site": ["O", "4e", 0.4533, 0.6182, 0.0543]}, "method": {"name": "r²SCAN+rVV10 supercell at one k-point, searched from several starting structures in PBEsol, corrected for its size, and set against HSE06's band edges", "program": "VASP 6.6.1, with our DFT code for the band edges and the permittivity, and pydefect 0.10.1 for the correction"}, "notes": ["Charges from +2 to −2 were calculated, in a supercell of 160 atoms whose images lie 11.8 Å apart. There, at one mean-value k-point, away from Γ, VASP relaxed 16 defect structures with PBEsol, and then, with r²SCAN+rVV10, the best at each charge that the defect held. A relaxation stops, often at its first step in the second functional, once it is predicted to gain under 4 meV more in the first or 8 meV in the second, and that gain is counted. One that runs out of steps may have up to 50 meV left. The size correction (after Kumagai and Oba) uses a static permittivity of 3.4 to 5.1 by axis. Of three sites it is on the one that is lowest at a charge of 0, by 1.21 and 1.47 eV in PBEsol. Its other charges were started only there, and on another site its levels may differ. Of the four sites that O has, only three were calculated.", "An electron that might trap itself beside it wasn't sought. Only the nearest neighbours are listed, so longer bonds may be left out. In such a compound of Cr, HSE06's gap may be too wide as well as too narrow, and the levels' depths err with it. The edges' error also passes into the formation energies of charged states, and of those with a shallow or localised carrier."], "caution": "Some of these results are doubtful; see the notes after them.", "values": {"host_band_gap_eV": 2.69, "stable_charges": [0], "further_charges_may_be_stable": true, "transition_levels": [], "formation_energy_with_fermi_level_at_valence_band_top_eV": {"0": -0.33}, "formation_energy_with_fermi_level_in_mid_gap_eV": -0.33, "growth_for_these_energies": {"chemical_potentials_from_elements_at_0_K_eV": {"S": -0.14, "O": -2.37}, "in_equilibrium_with": ["the phases into which the crystal would decompose, in its place", "elemental C", "solid NH₄CH₂O₂N from the Materials Project", "solid NH₄HCO₃ from the Materials Project", "solid (NH₄)₄(CO₃)(HCO₃)₂·H₂O from the Materials Project", "solid (NH₄)₂SO₄ from the Materials Project"]}}, "structure": {"cell": {"a": 8.034, "b": 8.649, "c": 12.199, "beta": 91.98}, "sites": [["N", "4e", 0.229, 0.0442, 0.4038], ["H", "4e", 0.0557, 0.6007, 0.828], ["H", "4e", 0.1303, 0.6673, 0.5582], ["H", "4e", 0.1807, 0.5813, 0.1518], ["H", "4e", 0.1619, 0.1018, 1.0066], ["H", "4e", 0.4654, 0.1627, 0.9863], ["Cr", "4e", 0.4415, 0.5935, 0.8856], ["C", "4e", 0.0283, 0.7469, 0.5693], ["C", "4e", 0.0574, 0.6123, 0.1215], ["C", "4e", 0.074, 0.0108, 0.367], ["C", "4e", 0.1318, 0.2107, 0.9672], ["C", "4e", 0.2584, 0.1826, 0.4509], ["C", "4e", 0.3331, 0.7257, 0.3613], ["C", "4e", 0.3653, 0.1656, 0.6706], ["C", "4e", 0.3974, 0.5524, 0.7389], ["C", "4e", 0.4325, 0.2154, 0.48], ["O", "4e", 0.2458, 0.211, 0.7103], ["O", "4e", 0.2647, 0.6081, 0.3498], ["O", "4e", 0.3665, 0.5343, 0.6466], ["O", "4e", 0.4533, 0.6182, 0.0543]], "relaxed_in": "r²SCAN+rVV10", "starting_structure": "a measured one from the Crystallography Open Database"}, "ground_state": {"method": "r²SCAN+rVV10", "program": "our DFT code", "energy_above_hull_meV_per_atom": 393, "magnetic_order": "none"}, "notes_on_the_results": {"notes": ["Its formation energy is below zero at every Fermi level, so either the crystal takes up this defect in bulk, or a competing phase that would limit it isn't listed.", "Aligned by the mean electrostatic potential, HSE06's valence-band top lies 0.54 eV below r²SCAN+rVV10's, and its conduction-band bottom 0.43 eV above r²SCAN+rVV10's, whose gap is 1.73 eV with the supercell's settings. Unless it is said below, a deep level stays put while those edges move, so its depth changes by that edge's shift.", "At a charge of 0, it has 1 C at 1.72 Å, where O had 1 C at 1.32 Å, and lies 0.4 Å off the site. At a charge of +1, with one unpaired electron and 58% of the atoms' spin on two Cr, it has 1 C at 1.73 Å, where O had 1 C at 1.32 Å, and lies 0.4 Å off the site.", "By these energies the crystal can't form from H₂, N₂ and O₂ at 1000 K and 1 bar (−0.71 eV for H, −1.03 eV for N and −1.10 eV for O), so, of the growths that its competing phases allow, the one that needs the least of those gases is taken, whether or not it is the best. These energies put the crystal 393 meV per atom above its competing phases of other formulas, so it is taken as level with them, which narrows the chemical potentials' range or fixes them.", "The following capture's numbers are only for information, and aren't settled, since the energy of one of its two charges isn't. At a charge of +1 the defect can capture an electron from the conduction-band bottom, which frees 2.48 eV. The atoms then move, by 1.4 amu^½ Å in mass-weighted distance, and give 0.22 eV to phonons, so the emission peaks at 2.26 eV. Of that relaxation, 0.07 eV is the correction for the cell's size, mostly for the ions' polarisation beyond it. The motion and its forces are only those within the cell. By the forces that set off that motion, the phonons' mean energy is 124 meV, and so the Huang–Rhys factor is 1.8. That makes the band 0.39 eV wide at half its height in the cold, and 0.39 eV at 300 K. The two states' parabolas cross 5.8 eV up, which is the classical barrier to capture without light. Any error in HSE06's gap passes into these energies.", "At a charge of +1, but for the move of the valence-band top to HSE06's, holes are bound hardly more deeply than in the perfect crystal, if at all, and may lie on the host. So that charge isn't counted. Whether a charge more positive than 0 is stable isn't known, since that turns on an energy that this method can't give.", "These numbers aren't settled, and are only for information. With the Fermi level at the valence-band top, the formation energy came out at 0.97 eV at a charge of +2 and −0.55 eV at +1. Counted from the valence-band top, the runs put the level (+1/0) at 0.21 eV.", "No growth is in equilibrium with so unstable a crystal. Its own atoms' chemical potentials are on average 0.39 eV higher than those that are used, and one element's may be many times that, which would shift the formation energies, but not the levels. The supercell's shape and volume were held, and the strain around this S reaches its images, so the formation energies may be too high or too low.", "The remaining notes are on the crystal's structure and ground state.", "Its volume ends 8% smaller than in the measured structure from which it began. The calculation leaves out thermal and zero-point expansion.", "In our tests on crystals of molecules, so narrow a gap in r²SCAN+rVV10 was typically 25 to 40% narrower than HSE06's."], "on_the_method": {"known_error": "This sort of defect wasn't checked systematically, but donors' levels deeper than 0.1 eV were 0.4 eV from measured ones on average, and anion vacancies' 0.6 eV; formation energies were 0.5 eV off for Schottky and Frenkel pairs, nearly all in halides, and a like calculation of neutral oxygen vacancies was 0.8 eV off."}}, "run_times": {"this_property": ["Our DFT code, r²SCAN single point, 2 runs (80 atoms): 8 s (12 k-points) and 38 s (60 k-points) on 16 vCPUs.", "Our DFT code, r²SCAN single point with band energies, 3 runs (80 atoms): from 21 s (12 k-points, bands at 29 k-points) to 40 s (12 k-points, bands at 81 k-points) on 16 vCPUs, summing to 89 s.", "Our DFT code, HSE06 single point with band energies (80 atoms, 12 k-points, bands at 1 k-point): 5.1 min on 32 vCPUs (Intel Xeon).", "Our DFT code, r²SCAN DFPT Γ-point phonons, permittivity and Born charges with their ground state (80 atoms, 24 k-points, further k-points of its own for the field's response): 14 min on 16 vCPUs (Intel Xeon).", "pydefect, finite-size charge corrections, 14 runs: 2 to 4 s each on 4 vCPUs, summing to 37 s.", "Its runs, timed or not, include those on the perfect crystal, and any on an element, but not those behind its hull of competing phases."]}}